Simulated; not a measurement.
{"formula": "Zr2Pd2Sn", "space_group": "P4/mbm", "property": "Mössbauer parameters", "of": {"nucleus": "119Sn"}, "method": {"name": "r²SCAN", "program": "dft", "known_error": "In our tests its isomer shifts missed 27 measured ones by 0.12 mm/s on average, and its splittings were typically a quarter off, and too large for tin(II)."}, "notes": ["The parameters are for atoms at rest. Velocities are for the γ ray of 23.87 keV. The splitting has the sign of eQVzz, for the excited level's tabulated quadrupole moment Q of −132 mb (Stone, IAEA, INDC(NDS)-0833, 2021).", "The isomer shift is against CaSnO₃ or SnO₂, from the density at the nucleus by a straight line that is fitted to the measured shifts of 27 sites. How well it ranks similar crystals hasn't been tested.", "Spin–orbit coupling is left out, which can move the gradients at and beside Sn. In our tests it moved some heavy elements' by next to nothing, and Bi's in Bi₂Se₃ by over half."], "values": {"sites": {"Sn": {"isomer_shift_mm_per_s": 1.61, "quadrupole_splitting_mm_per_s": -0.72, "Vzz_1e21_V_per_m2": 8.67, "asymmetry": 0, "Vzz_axis": "along c"}}}, "structure": {"cell": {"a": 7.454, "c": 3.477}, "sites": [["Zr", "4g", 0.1708, 0.6708, 0], ["Pd", "4h", 0.3716, 0.8716, 0.5], ["Sn", "2b", 0, 0, 0.5]], "relaxed_in": "r²SCAN", "starting_structure": "a calculated one from the Alexandria database"}, "ground_state": {"method": "r²SCAN", "program": "dft", "energy_above_hull_meV_per_atom": 64, "magnetic_order": "none"}, "notes_on_the_results": {"notes": ["By Löwdin's projections, Sn's valence shell holds 1.39 s and 3.06 p electrons, of which the p orbital along the axis of Vzz holds 0.93 electrons, and the two across it 1.07 each on average. These counts move charge from anions to cations, so they compare only between sites with like neighbours, and to about 0.03 electron. In our tests an imbalance of under 0.2 electron followed the gradient poorly. In a few test crystals an s electron was worth about +3.6 mm/s of shift, and a p electron −0.4.", "The remaining notes are on the crystal's structure and ground state.", "Another structure of this formula, one built by analogy in space group P4_2/mnm, lies 24 meV per atom below the crystal."]}, "run_times": {"this_property": ["r²SCAN single point with electric field gradients (10 atoms, 2,106 k-points): 29 s on 16 vCPUs (Intel Xeon).", "r²SCAN single point with electric field gradients (10 atoms, 980 k-points): 22 s on 4 vCPUs (AMD EPYC).", "r²SCAN single point (10 atoms, 448 k-points): 25 s on 4 vCPUs (AMD EPYC).", "Together these used 11 vCPU-minutes."]}}